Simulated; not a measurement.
{"formula": "Ag2InGaO4", "space_group": "P-3m1", "property": "infrared spectrum", "method": {"name": "r²SCAN, from the harmonic vibrations at Γ and the Born charges", "program": "dft", "known_error": "In our tests of r²SCAN on 200 measured infrared and Raman lines of 41 crystals, half of the frequencies were within 1.6% and nine in ten within 7%, soft ones worst, but no intensity was compared with a measurement."}, "notes": ["By symmetry, the optical modes are 3A1g + 3Eg, seen in Raman spectra alone; and 4A2u + 4Eu, seen in infrared spectra alone.", "Only a few kinds of bond are examined in naming a mode's motion, so it may also stretch others.", "The lines are at their harmonic, transverse frequencies. Stability away from Γ wasn't calculated. Intensities are areas, averaged over directions and for a mole of the formula as it's written. A relative one has the largest as 100, and is null where symmetry forbids the line. Brackets give the direction of the field that is absorbed. Only the main shares of the kinetic energy are given.", "The remaining notes are on the crystal's structure and ground state.", "r²SCAN puts Cu's and Ag's filled d levels too high, so such a compound's gap is typically 0.8 to 1.5 eV too narrow, and can close."], "caution": "Some of these results are doubtful; see the notes after them.", "values": {"infrared_active_lines": 8, "strongest_line_cm-1": 535, "its_intensity_km_per_mol": 1583, "total_intensity_km_per_mol": 4259, "highest_polar_longitudinal_frequency_cm-1": 668, "lines": [{"frequency_cm-1": 28, "symmetry": "Eu (⊥ c)", "relative_intensity": 0, "raman_active": false, "kinetic_energy": "In 41%, Ga 32%, O 25%"}, {"frequency_cm-1": 58, "symmetry": "Eg", "relative_intensity": null, "raman_active": true, "kinetic_energy": "Ag 100%"}, {"frequency_cm-1": 80, "symmetry": "Eu (⊥ c)", "relative_intensity": 0, "raman_active": false, "kinetic_energy": "Ag 51%, Ga 26%"}, {"frequency_cm-1": 181, "symmetry": "A1g", "relative_intensity": null, "raman_active": true, "kinetic_energy": "Ag 94%"}, {"frequency_cm-1": 181, "symmetry": "A2u (∥ c)", "relative_intensity": 0, "raman_active": false, "kinetic_energy": "In 52%, Ga 34%"}, {"frequency_cm-1": 269, "symmetry": "A2u (∥ c)", "relative_intensity": 0, "raman_active": false, "kinetic_energy": "Ag 45%, Ga 39%, In 15%"}, {"frequency_cm-1": 299, "symmetry": "Eu (⊥ c)", "relative_intensity": 81, "raman_active": false, "kinetic_energy": "O 73%, Ga 27%", "motion": "stretches Ga–O"}, {"frequency_cm-1": 342, "symmetry": "Eg", "relative_intensity": null, "raman_active": true, "kinetic_energy": "O 100%", "motion": "stretches Ga–O"}, {"frequency_cm-1": 362, "symmetry": "Eg", "relative_intensity": null, "raman_active": true, "kinetic_energy": "O 100%"}, {"frequency_cm-1": 386, "symmetry": "Eu (⊥ c)", "relative_intensity": 85, "raman_active": false, "kinetic_energy": "O 80%, In 20%"}, {"frequency_cm-1": 535, "symmetry": "A2u (∥ c)", "relative_intensity": 100, "raman_active": false, "kinetic_energy": "O 85%", "motion": "stretches Ag–O"}, {"frequency_cm-1": 634, "symmetry": "A2u (∥ c)", "relative_intensity": 2, "raman_active": false, "kinetic_energy": "O 88%", "motion": "stretches Ag–O"}, {"frequency_cm-1": 638, "symmetry": "A1g", "relative_intensity": null, "raman_active": true, "kinetic_energy": "O 100%", "motion": "stretches Ag–O"}, {"frequency_cm-1": 670, "symmetry": "A1g", "relative_intensity": null, "raman_active": true, "kinetic_energy": "O 94%", "motion": "stretches Ag–O"}]}, "structure": {"cell": {"a": 3.129, "c": 12.581}, "sites": [["Ag", "2d", "1/3", "2/3", 0.2575], ["In", "1a", 0, 0, 0], ["Ga", "1b", 0, 0, 0.5], ["O", "2d", "1/3", "2/3", 0.0915], ["O", "2d", "1/3", "2/3", 0.4242]], "relaxed_in": "r²SCAN", "starting_structure": "a calculated one from the Open Quantum Materials Database"}, "ground_state": {"method": "r²SCAN", "program": "dft", "energy_above_hull_meV_per_atom": 49, "magnetic_order": "none"}, "notes_on_the_results": {"notes": ["The second strongest line, at 386 cm⁻¹, is 85% as strong as the strongest, so a small error could make them change places.", "The Born charges, as means over directions and each element's atoms, are 1.09 for Ag, 3.18 for In, 3.30 for Ga and −2.17 for O. A line's dipole needn't follow from the mean Born charges, since their principal values run from 0.64 to 1.99 for Ag."]}, "run_times": {"this_property": ["r²SCAN DFPT Γ-point phonons, permittivity and Born charges with their ground state (8 atoms, 225 k-points, further k-points of its own for the field's response): 2.6 min on 4 vCPUs (Intel Xeon Platinum 8488C)."]}}